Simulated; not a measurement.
{"formula": "NaTl3Np2S6", "space_group": "C2/m", "property": "Mössbauer parameters", "of": {"nucleus": "237Np"}, "method": {"name": "r²SCAN+rVV10", "program": "dft", "known_error": "In our tests its isomer shifts missed 6 measured ones by 6 mm/s on average, of a range of 92."}, "notes": ["The parameters are for atoms at rest. They are calculated with harder PAW data than usual. Velocities are for the γ ray of 59.54 keV. The coupling is eQVzz, for the ground level's tabulated quadrupole moment Q of +3886 mb (Stone, IAEA, INDC(NDS)-0833, 2021).", "The isomer shift is against NpAl₂, from the density at the nucleus by a straight line that is fitted to the measured shifts of 6 sites. So few sites, of which only one is in a metal, make the known error itself unsure. The one of Np(VI) was missed by 16 mm/s when it was left out of the fit. We haven't compared this nucleus's calculated couplings with measured ones.", "Spin–orbit coupling is left out, which can move the gradients at and beside Tl and Np. In our tests it moved some heavy elements' by next to nothing, and Bi's in Bi₂Se₃ by over half.", "The gradients are those of the magnetic state, whose order, uneven filling of the orbitals or slight distortion can give a site a gradient or an asymmetry that the structure's symmetry forbids.", "The remaining notes are on the crystal's structure and ground state.", "A partly filled 5f shell has several states in r²SCAN, and a calculation can end in one that is up to 0.1 eV per atom above the lowest, with another gap and another ranking of the magnetic orders.", "The ground state's moments on neptunium are the spins alone, without the orbital moments that spin–orbit coupling brings. The real moments on neptunium, and their order, may be quite different, or they may vanish.", "r²SCAN puts the filled 5f levels of neptunium too high and the empty ones too low, so the real gap may be much wider than r²SCAN's.", "With spin–orbit coupling a gap in r²SCAN+rVV10 is usually too narrow, so it needn't be nearer the real one than the gap without.", "r²SCAN+rVV10 can choose the wrong magnetic order, or give one to a crystal that really has none."], "values": {"sites": {"Np": {"isomer_shift_mm_per_s": -3, "quadrupole_coupling_mm_per_s": null}}}, "structure": {"cell": {"a": 18.795, "b": 4.055, "c": 8.713, "beta": 109.53}, "sites": [["Na", "2a", 0, 0, 0], ["Tl", "2c", 0, 0, 0.5], ["Tl", "4i", 0.3466, 0, 0.1727], ["Np", "4i", 0.3344, 0, 0.6798], ["S", "4i", 0.169, 0, 0.1145], ["S", "4i", 0.179, 0, 0.5454], ["S", "4i", 0.4772, 0, 0.7569]], "relaxed_in": "r²SCAN+rVV10", "starting_structure": "a calculated one from the Alexandria database"}, "ground_state": {"method": "r²SCAN+rVV10", "program": "dft", "energy_above_hull_meV_per_atom": 41, "magnetic_order": "antiferromagnetic"}, "notes_on_the_results": {"notes": ["At Np the calculation gives a quadrupole coupling eQVzz of +18.00 mm/s, from Vzz = +9.20 along c and η = 0.14, with Vzz in 10²¹ V/m².", "No quadrupole coupling is given as a value, since the f shell may be partly filled, and this calculation can't be relied on for which of its orbitals are filled.", "No hyperfine field is given, since at Np it usually comes mostly from the 5f electrons' orbital moment, which needs spin–orbit coupling."]}, "run_times": {"this_property": ["r²SCAN+rVV10 single point with electric field gradients (24 atoms, 80 k-points, spin-polarised, 800 eV cutoff): 33 min on 32 vCPUs (Intel Xeon)."]}}